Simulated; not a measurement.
{"defect": "a vacancy of Si", "passivant": "4 H", "place": "3.4 Å into the Si from interface 1, the (001) interface of Si₀.₅Ge₀.₅ under Si", "stack": "Si₀.₅Ge₀.₅ on Si(001)", "series": ["H at one Si vacancy (at Si143, a vacancy of Si) in a stack of Si₀.₅Ge₀.₅ on Si(001), by the number of passivating atoms"], "model": "The clean cell has 240 atoms and is 12.2 × 12.2 Å in the plane. It repeats 17 Å of Si₀.₅Ge₀.₅ and 16 Å of Si, with no vacuum. The cell is a coherent (001) superlattice of 17 Å of Si₀.₅Ge₀.₅ and 16 Å of Si, with Si's r²SCAN lattice constant in the plane (a = 5.444 Å). The Si₀.₅Ge₀.₅ is compressed by 1.9%. The alloy is quasi-random, with nearly its mean composition in each plane, and its band edges are those of a small cell that was chosen to match larger random ones'. It was built from the ideal lattices, and r²SCAN relaxed its atoms and, with the alloy ordered, its period.", "method": "Plane-wave PAW DFT in our DFT code, with waves that fade out about a cutoff of 510 eV and end at 561, the one k-point (¼, ¼, ¼) and 0.01 eV of Gaussian smearing. The meta-GGA r²SCAN and the screened hybrid HSE06 each relaxed all the atoms, at a fixed lattice. The learned potential PET-MAD, which knows no charge, relaxed 64 starts of the bare defect and 56 with the passivant, and proposed their forms. Rough neutral single points, and then the relaxed states' orbitals, suggested which charges could be stable with the Fermi level between about -0.5 and 1.1 eV on HSE06's scale below. No charge past ±4 was tried, nor past ±2 in a cell that differs from the clean one only by an O atom or an added H. r²SCAN relaxed the likeliest forms, and any that were built by rule, with the charge +2, +1, 0, −1, −2, −3 or −4 when bare and +2, +1 or 0 with the passivant. In each charge that the bare defect or the passivated one held, it also relaxed any new form among the lowest two that another learned potential found from those forms and 32 or more distortions. For the bare and the passivated defect that search had two rounds, whose starts and forms are counted together, repeats included. The second had more and other distortions, and handed up to twice as many forms to r²SCAN. HSE06 relaxed the lowest of them, and further starts. Each charge's lowest state was then solved again with a free spin and a search for lower electronic states. A charge counts only if it stays at the defect, and its periodic images are removed by this study's own solution of Komsa and Pasquarello's model for layered dielectrics. The single points are only of the charges that HSE06 holds. So small a cell can't show a shallow level. A layer's band edges are calculated apart, in the same functional on a k-mesh, and lined up by the potential at its inner atoms. They are the bulk material's, and lack a thin layer's confinement, though a monolayer's are those of the lone sheet. A crystal's have r²SCAN's shift from spin–orbit coupling, which nothing else has, and a glass's lie in the tails of its bands. No energy has vibrations or temperature.", "known_errors": "Against 10 measured activation energies of H₂'s reaction with dangling bonds and of the H's loss, with zero-point terms, HSE06 was 0.35 eV off on average (16% of their size). That missed our marks, but beat predicting no change between like cases. The others' mean misses were: HISS 0.36 eV (17%), r²SCAN 0.39 eV (18%). At the Si and Ge of a channel, its barriers counted from H₂ in the gas were on average 0.33 eV too low (21%), and its energies to free an H atom 0.48 eV too high (18%). Some of the measured barriers count from H₂ dissolved in the oxide, which could move that first error by 0.1 eV (6%) either way. Those are all in Si, SiGe, SiC or SiO₂, and no other material's, passivant's or step's energy was checked. r²SCAN's anharmonic X–H stretches were on average 2.6% from 12 measured ones, some of them on free surfaces. That failed our check, as it did no better between like cases than predicting no change. Against 10 measured levels of dangling bonds at Si and SiC under SiO₂, HSE06 was 0.58 eV off on average (28% of the gap). That failed our check, as it did no better between like cases than predicting no change. On Si its +1/0 levels were on average 0.31 eV too low (28%), and its 0/−1 levels 0.13 eV too high (12%). On SiC those of a C adatom over a second-layer C, which may not be the measured centre, were 2.01 eV too high (62%). Against 46 measured levels of main-group defects in bulk crystals, placed in the middle of such stacks' channels, HSE06 gave a value for 43, and was 0.13 eV off on average (7% of the gap). That missed our marks, but beat predicting no change between like cases. Against 24 measured levels of transition metals placed likewise, HSE06 was 0.18 eV off on average (13% of the gap). That passed our check. Against 7 measured valence offsets of heterojunctions, HSE06 was 0.12 eV off on average (23% of their size). That missed our marks, but beat predicting no change between like cases. HSE06's isotropic hyperfine couplings were a median of 22% from 9 measured ones. That missed our marks, but beat predicting no change between like cases. This stack's HSE06 barrier for holes from Si₀.₅Ge₀.₅ into Si, as a mean over its interfaces, is 0.15 eV (42%) over one laboratory's measurement. A 4×4 k-mesh moved r²SCAN's formation energies of seven defects by up to 0.03 eV (about 1%) in a stack on Si that is 12 Å wide, and a Si vacancy's by 0.18 eV (about 5%) in one of 11 Å. The search for forms had one round unless the method says two, and it can miss a lower one, above all in a glass. After one round, a harder search put some charge over 0.1 eV lower in r²SCAN in 18 of 70 random defects, by 0.55 eV on average (19% of those formation energies) and up to 1.3. After two, a third round did so in 8 of 50 others, by 0.47 eV on average (23% of those formation energies) and up to 1.0. A state with fewer than two unpaired electrons had our DFT code's light search for lower electronic states, and its standard one lowered none of 180 such states. In 139 defects, VASP's r²SCAN levels on the same structures differed by 0.02 eV on average (0.8% of the first layer's HSE06 gap). In 73 cases drawn at random, a wider search from another seed found a passivated form over 0.1 eV lower in r²SCAN for 21, by up to 3.44 eV (74% of its binding energy). In 69 cases, VASP's r²SCAN binding energy on the same structures differed by 0.03 eV on average (0.5%).", "notes": ["The lone interstitial: In HSE06's charge +1 it brings the new bonds Si190–H241 and Si192–H241. In HSE06's charge −1 it brings the new bond Si183–H241.", "In HSE06 the conduction band of Si reaches into the gap of Si₀.₅Ge₀.₅, to 0.61 eV, so a level or a Fermi level over that lies in that band.", "Bare: In HSE06's charge −1 a neighbouring Si has moved into the vacant site and left its own, which makes another defect. So a level between such a charge and another joins two different defects.", "Bare: At a level outside the gap of Si₀.₅Ge₀.₅, one of the two charges would in time give its carrier to those bands. It stays at the defect here, since this thin cell's gap is wider or its own atoms hold it.", "With the passivant: Other charges were tried only in r²SCAN, which gave none that HSE06 took up. This cell can't show a shallow level."], "conventions": "Edges, levels and orbitals count from each functional's own valence edge of Si₀.₅Ge₀.₅, where that layer comes nearest to the bare defect, though a lone interstitial inside that layer counts from the edge at its own place. A built-in field makes that edge vary with depth, which moves any energy that changes the charge. A binding energy is what it takes to remove the passivant, and a reaction energy is negative where passivation gives energy off. An energy at an edge or at mid-gap has the Fermi level there in Si₀.₅Ge₀.₅, and each defect in its lowest held charge. Atoms keep their numbers in the clean stack, added ones follow those, and z runs across the layers. Each near atom is at its periodic image nearest the defect, so a bond may cross the cell's edge. An IAO charge is an atom's charge in our DFT code's intrinsic atomic orbitals.", "band_edges_eV": {"HSE06": {"Si₀.₅Ge₀.₅": {"valence": 0.0, "conduction": 0.73}, "Si": {"valence": -0.51, "conduction": 0.61}}, "HISS": {"Si₀.₅Ge₀.₅": {"valence": 0.0, "conduction": 0.98}, "Si": {"valence": -0.55, "conduction": 0.86}}, "TASK": {"Si₀.₅Ge₀.₅": {"valence": 0.0, "conduction": 0.72}, "Si": {"valence": -0.49, "conduction": 0.51}}, "r²SCAN": {"Si₀.₅Ge₀.₅": {"valence": 0.0, "conduction": 0.42}, "Si": {"valence": -0.48, "conduction": 0.28}}, "G₀W₀ from HSE06, in the bulk crystal, on HSE06's scale, with no like correction to the defect's levels": {"known_error": "G₀W₀'s edges aren't shown to be better than the hybrids'. It has no vertex terms or vibrations, its gap of Si is 1.41 eV, or 26% over the 1.12 measured at room temperature, and a start from r²SCAN made seven crystals' gaps 6 to 15% narrower.", "Si₀.₅Ge₀.₅": {"valence": -0.55, "conduction": 0.42}, "Si": {"valence": -1.06, "conduction": 0.35}}}, "binding_energy_eV": {"against 4 free H atoms": {"with both in charge 0": {"HSE06": 12.08, "HISS": 12.9, "r²SCAN": 12.19}, "at the valence edge": {"HSE06": 12.08, "HISS": 12.9, "r²SCAN": 12.19}, "at mid-gap": {"HSE06": 11.91, "HISS": 12.78, "r²SCAN": 11.95}, "at the conduction edge": {"HSE06": 11.18, "HISS": 11.94, "r²SCAN": 11.53}}, "against 4 separate atoms of interstitial H, as found at one place 6.8 Å into the Si": {"at the valence edge, where HSE06 gives that the charge +1": {"HSE06": 8.56, "r²SCAN": 9.07}, "at mid-gap, where HSE06 gives that the charge −1": {"HSE06": 9.06, "r²SCAN": 8.55}, "at the conduction edge, where HSE06 gives that the charge −1": {"HSE06": 6.85, "r²SCAN": 7.3}}}, "reaction_energy_at_mid-gap_eV": {"exchanging atoms with H₂ molecules": {"HSE06": -2.85, "HISS": -3.74, "r²SCAN": -2.61}}, "effect on the gap of Si₀.₅Ge₀.₅": {"bare, it has a deep level in the gap; with the passivant, it is neutral across the gap": ["HSE06", "HISS", "r²SCAN"]}, "lowest_held_charges_as_the_Fermi_level_rises_through_that_gap": {"bare": {"HSE06": ["0", "−1", "−2"], "HISS": ["0", "−1", "−2"], "TASK": ["0", "−1", "−2"], "r²SCAN": ["0", "−1", "−2"]}, "passivated": {"HSE06": ["0"], "HISS": ["0"], "r²SCAN": ["0"]}}, "charge_transition_levels_eV": {"bare": {"+2/+1": {"HSE06": -0.41, "HISS": -0.34, "TASK": -0.49, "r²SCAN": -0.45}, "+1/0": {"HSE06": -0.31, "HISS": -0.04, "TASK": -0.38, "r²SCAN": -0.33}, "0/−1": {"HSE06": 0.23, "HISS": 0.37, "TASK": 0.09, "r²SCAN": 0.02}, "−1/−2": {"HSE06": 0.34, "HISS": 0.63, "TASK": 0.19, "r²SCAN": 0.16}}, "passivated": "No deep level was found."}, "agreement_of_the_functionals": {"spread_of_the_binding_energy_at_mid-gap": "0.87 eV, or 7% of HSE06's binding energy", "all_give_the_reaction_with_the_elements_one_sign": true, "all_give_one_effect_on_the_gap": true}, "bare_at_mid-gap_in_HSE06": [{"charge": "−2", "net_spin_moment_mu_B": 0, "atoms": [{"atom": "Si158", "bonds_angstrom": {"Si147": 2.358, "Si168": 2.36, "Si162": 2.436, "Si138": 2.618}, "bond_angles_degrees": [101.0, 101.7, 107.0, 107.1, 107.6, 130.8], "iao_charge": -0.09, "iao_charge_in_the_clean_stack": 0.0}, {"atom": "Si138", "bonds_angstrom": {"Si158": 2.618, "Si123": 2.628, "Si128": 2.63, "Si153": 2.639}, "bond_angles_degrees": [84.7, 85.2, 94.7, 95.5, 178.7, 179.8], "iao_charge": 0.11, "iao_charge_in_the_clean_stack": 0.0}, {"atom": "Si133", "bonds_angstrom": {"Si126": 2.352, "Si122": 2.358, "Si150": 2.424}, "bond_angles_degrees": [100.1, 100.7, 108.2], "iao_charge": -0.11, "iao_charge_in_the_clean_stack": 0.0}, {"atom": "Si153", "bonds_angstrom": {"Si146": 2.358, "Si163": 2.361, "Si166": 2.425, "Si138": 2.639}, "bond_angles_degrees": [99.9, 101.3, 106.6, 107.9, 107.9, 131.5], "iao_charge": -0.1, "iao_charge_in_the_clean_stack": 0.0}, {"atom": "Si148", "bonds_angstrom": {"Si159": 2.355, "Si155": 2.358, "Si131": 2.425}, "bond_angles_degrees": [99.7, 100.5, 107.9], "iao_charge": -0.12, "iao_charge_in_the_clean_stack": 0.0}], "distances_across_the_defect_angstrom": {"Si158–Si138": 2.62, "Si138–Si153": 2.64, "Si138–Si133": 2.66, "Si133–Si153": 3.55, "Si158–Si133": 3.56, "Si158–Si153": 3.56}, "new_bonds_angstrom": {"Si138–Si153": 2.64, "Si138–Si158": 2.62}, "broken_bonds_angstrom": {"Si138–Si148": 2.67}, "largest_move_of_a_host_atom_angstrom": {"within 5 Å": 1.19, "beyond": 0.26}, "localised_orbitals": [{"eV": 0.17, "spin": "both", "filling": 1.0, "share_on_the_near_atoms": 0.53, "largest_shares": {"Si158": 0.11, "Si123": 0.11, "Si138": 0.05, "Si153": 0.05}}, {"eV": 0.22, "spin": "both", "filling": 1.0, "share_on_the_near_atoms": 0.5, "largest_shares": {"Si148": 0.1, "Si133": 0.1, "Si128": 0.07, "Si153": 0.07}}], "included_correction_for_periodic_images_eV": 0.17}], "passivated_in_HSE06": [{"charge": "0", "net_spin_moment_mu_B": 0, "atoms": [{"atom": "H241", "bonds_angstrom": {"Si158": 1.469}, "iao_charge": -0.09}, {"atom": "H242", "bonds_angstrom": {"Si138": 1.47}, "iao_charge": -0.09}, {"atom": "H243", "bonds_angstrom": {"Si133": 1.471}, "iao_charge": -0.09}, {"atom": "H244", "bonds_angstrom": {"Si153": 1.47}, "iao_charge": -0.09}, {"atom": "Si158", "bonds_angstrom": {"H241": 1.469, "Si168": 2.337, "Si162": 2.338, "Si147": 2.341}, "bond_angles_degrees": [104.3, 105.3, 106.4, 113.1, 113.3, 113.3], "iao_charge": 0.1, "iao_charge_in_the_clean_stack": 0.0}, {"atom": "Si138", "bonds_angstrom": {"H242": 1.47, "Si128": 2.336, "Si123": 2.339, "Si148": 2.339}, "bond_angles_degrees": [105.3, 105.7, 105.7, 112.5, 113.1, 113.7], "iao_charge": 0.1, "iao_charge_in_the_clean_stack": 0.0}, {"atom": "Si133", "bonds_angstrom": {"H243": 1.471, "Si126": 2.337, "Si122": 2.338, "Si150": 2.338}, "bond_angles_degrees": [103.4, 105.5, 107.0, 112.9, 113.4, 113.6], "iao_charge": 0.1, "iao_charge_in_the_clean_stack": 0.0}, {"atom": "Si153", "bonds_angstrom": {"H244": 1.47, "Si146": 2.338, "Si163": 2.339, "Si166": 2.339}, "bond_angles_degrees": [104.8, 105.3, 106.8, 112.7, 113.0, 113.5], "iao_charge": 0.1, "iao_charge_in_the_clean_stack": 0.0}], "distances_across_the_defect_angstrom": {"Si138–Si153": 4.18, "Si158–Si138": 4.18, "Si138–Si133": 4.18, "Si158–Si133": 4.19, "Si158–Si153": 4.19, "Si133–Si153": 4.2}, "new_bonds_angstrom": {"Si133–H243": 1.47, "Si138–H242": 1.47, "Si153–H244": 1.47, "Si158–H241": 1.47}, "largest_move_of_a_host_atom_angstrom": {"within 5 Å": 0.21, "beyond": 0.04}, "included_correction_for_periodic_images_eV": 0.0, "near_atoms_angstrom": {"H241": [0.29, -0.8, 0.67], "H242": [0.85, 0.29, -0.62], "H243": [-0.82, -0.37, -0.64], "H244": [-0.32, 0.87, 0.6], "Si158": [0.66, -1.97, 1.49], "Si138": [1.98, 0.68, -1.48], "Si133": [-1.99, -0.67, -1.48], "Si153": [-0.67, 2.01, 1.47], "Si126": [-2.43, 1.25, -2.74], "Si147": [1.22, -3.68, -0.01], "Si162": [-1.24, -2.45, 2.76], "Si123": [1.21, 2.48, -2.76], "Si150": [-3.71, -1.2, 0.0], "Si148": [3.7, 1.25, 0.0], "Si128": [2.49, -1.21, -2.76], "Si163": [1.23, 2.47, 2.76], "Si168": [2.47, -1.22, 2.77], "Si166": [-2.47, 1.26, 2.76], "Si122": [-1.27, -2.48, -2.77], "Si146": [-1.22, 3.74, 0.01], "Si152": [-3.05, -3.01, 1.36], "Si137": [-0.62, -4.25, -1.36], "Si136": [-3.02, 3.07, -1.36], "Si178": [1.82, 0.62, 4.09], "Ge118": [0.61, -1.83, -4.1]}}], "hydrogen's_vibrations_in_r²SCAN": {"charge": "0", "stretches_with_only_that_bond's_atoms_moving_per_cm": [{"bond": "Si153–H244", "length_angstrom": 1.469, "with_H": {"harmonic": 2303, "anharmonic_fundamental": 2231}, "with_D": {"harmonic": 1657, "anharmonic_fundamental": 1620}}], "harmonic_modes_of_its_H_with_all_other_atoms_held_per_cm": [469, 472, 478, 605, 610, 611, 613, 614, 2255, 2259, 2260, 2309], "their_zero_point_energy_eV": {"H": 0.84, "D": 0.594}}, "charges_tried_and_not_held_with_the_passivant": {"r²SCAN": {"+2": "a hole lay in the stack's own filled states, wholly or in part", "+1": "a hole lay in the stack's own filled states, wholly or in part"}}, "run_times": ["r²SCAN relaxation in our DFT code, 40 runs (239 to 240 atoms): 43 to 2,230 s each on 16 vCPUs (AMD EPYC, AMD EPYC 9755, Intel Xeon, Intel Xeon 6975P-C).", "search of the defect's forms with the learned potential PET-MAD, 6 runs (239 to 243 atoms): 220 to 344 s each on 16 vCPUs (AMD EPYC, Intel Xeon).", "r²SCAN single point with a search for lower states in our DFT code, 6 runs (239 to 240 atoms): 144 to 805 s each on 16 vCPUs (AMD EPYC, AMD EPYC 9755, Intel Xeon).", "r²SCAN rough single points on the proposed forms in our DFT code, 16 runs (239 to 243 atoms): 83 to 629 s each on 16 vCPUs (AMD EPYC, AMD EPYC 9755, Intel Xeon, Intel Xeon 6975P-C, Intel Xeon Platinum 8488C).", "relaxations with a learned potential, and not DFT, 18 runs (239 to 243 atoms): 5 to 15 s each on one shared H100.", "r²SCAN relaxation in our DFT code, 70 runs (239 to 243 atoms): 10 to 59 s each on one H100.", "HSE06 relaxation in our DFT code (240 atoms): 14 s on one H200.", "HSE06 single point with a search for lower states in our DFT code (240 atoms): 37 s on one H200.", "HSE06 relaxation in our DFT code, 18 runs (239 to 243 atoms): 16 to 39 s each on one H100.", "HSE06 single point with a search for lower states in our DFT code, 9 runs (239 to 243 atoms): 41 to 58 s each on one H100.", "HISS single point with a search for lower states in our DFT code, 7 runs (239 to 243 atoms): 55 to 103 s each on one H100.", "TASK single point with a search for lower states in our DFT code, 5 runs (239 atoms): 15 to 24 s each on one H100.", "TASK single point with a search for lower states in our DFT code (240 atoms): 131 s on 16 vCPUs (AMD EPYC).", "r²SCAN single point with a search for lower states in our DFT code, 4 runs (241 to 243 atoms): 12 to 16 s each on one H100.", "r²SCAN displacements of hydrogen in our DFT code (243 atoms): 2,612 s on 16 vCPUs (Intel Xeon Platinum 8488C)."]}